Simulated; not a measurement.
{"formula": "C15H11F2NO", "space_group": "P-1", "property": "band gap", "method": {"name": "HSE06, without phonons or spin–orbit coupling, but for the values that name the coupling", "program": "dft", "known_error": ""}, "notes": ["HSE06's band edges were sought on its k-mesh, at points where the ground state's bands lie at or near their edges, and where its own levels pointed to a narrower gap. So a place that symmetry doesn't fix is usually taken from those bands, and is only rough.", "Coordinates of k are in the reciprocal axes of the conventional cell."], "values": {"band_gap_eV": 3.27, "gap_type": "indirect", "valence_top_at": "near k = (0.29, 0.38, −0.47)", "conduction_bottom_at": "zone-boundary point k = (0, 0.5, 0)", "least_direct_gap_eV": 3.3, "least_direct_gap_at": "zone-boundary point k = (0, 0.5, −0.5)", "band_gap_with_spin_orbit_eV": 3.27}, "structure": {"cell": {"a": 6.742, "b": 8.328, "c": 10.162, "alpha": 89.5, "beta": 95.76, "gamma": 95.35}, "sites": [["C", "2i", -0.0024, 0.0829, 0.1745], ["C", "2i", 0.0242, 0.1908, 0.3964], ["C", "2i", 0.0694, 0.7386, 0.4971], ["C", "2i", 0.062, 0.2991, 0.63], ["C", "2i", 0.0865, 0.8447, 0.7258], ["C", "2i", 0.1948, 0.0408, 0.1979], ["C", "2i", 0.2256, 0.1532, 0.4179], ["C", "2i", 0.2817, 0.3317, 0.6063], ["C", "2i", 0.3072, 0.0737, 0.3172], ["C", "2i", 0.3056, 0.5859, 0.0468], ["C", "2i", 0.312, 0.4709, 0.1454], ["C", "2i", 0.4218, 0.3609, 0.7305], ["C", "2i", 0.4291, 0.2459, 0.8312], ["C", "2i", 0.436, 0.7253, 0.0585], ["C", "2i", 0.4498, 0.4982, 0.2562], ["H", "2i", 0.0091, 0.4011, 0.6788], ["H", "2i", 0.0409, 0.1937, 0.6945], ["H", "2i", 0.087, 0.9404, 0.9207], ["H", "2i", 0.2384, 0.8107, 0.74], ["H", "2i", 0.2108, 0.3619, 0.1345], ["H", "2i", 0.2628, 0.9841, 0.1204], ["H", "2i", 0.2969, 0.4407, 0.5448], ["H", "2i", 0.3319, 0.1344, 0.8246], ["H", "2i", 0.4607, 0.0432, 0.3336], ["H", "2i", 0.4582, 0.408, 0.3336], ["H", "2i", 0.4895, 0.1992, 0.5279], ["O", "2i", 0.2478, 0.7151, 0.5077], ["N", "2i", 0.3393, 0.1945, 0.5338], ["F", "2i", 0.178, 0.5635, 0.9372], ["F", "2i", 0.4288, 0.8336, 0.9591]], "relaxed_in": "r²SCAN+rVV10", "starting_structure": "a measured one from the Crystallography Open Database"}, "ground_state": {"method": "r²SCAN+rVV10", "program": "dft", "energy_above_hull_meV_per_atom": 256, "band_gap_eV": 2.48, "magnetic_order": "none"}, "notes_on_the_results": {"notes": ["Spin–orbit coupling doesn't change the gap in r²SCAN on this structure, and so is taken not to change HSE06's.", "The remaining notes are on the crystal's structure and ground state.", "Its volume ends 8% smaller than in the measured structure from which it began. The calculation leaves out thermal and zero-point expansion."]}, "run_times": {"this_property": ["HSE06 single point with band energies (60 atoms, 18 k-points, bands at 7 k-points): 37 s on 32 vCPUs (Intel Xeon).", "r²SCAN single point, 2 runs (60 atoms): 6 s (18 k-points) and 21 s (72 k-points) on 16 vCPUs (AMD EPYC).", "r²SCAN single point with band energies, 2 runs (60 atoms, 18 k-points): 11 s (bands at 29 k-points) and 16 s (bands at 74 k-points) on 16 vCPUs (AMD EPYC).", "r²SCAN+SOC single point with band energies (60 atoms, 18 k-points, with a search for the band edges over many further k-points): 25 s on 16 vCPUs (AMD EPYC).", "Together these used 41 vCPU-minutes.", "Of these, the runs added for a study of the band edges with spin–orbit coupling (methods run: r²SCAN, r²SCAN+SOC) used 21 vCPU-minutes.", "A calculation may also rest on runs that weren't added for it."]}}